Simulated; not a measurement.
{"formula": "Ru2HfSn", "space_group": "Fm-3m", "property": "relaxed structure and ground state", "method": {"name": "vdW-DF2", "program": "VASP 6.6.1", "in_general": "The crystal is relaxed with density functional theory in VASP, a plane-wave PAW code, using vdW-DF2, a nonlocal van der Waals functional, with spin. DFT starts from a learned potential's guess (PET-MAD or PET-OMat) where that lies near the starting structure, and from the starting structure too where the guess goes far. A few collinear magnetic orders are tried wherever a moment survives, and the relaxation keeps the starting symmetry unless such an order lowers it. All this is at 0 K, for perfectly ordered crystals, without zero-point energy, spin–orbit coupling or a Hubbard U. VASP gives the energies, forces and stresses, and our own optimiser moves the atoms and the cell, with the stress corrected for the finite cutoff."}, "values": {"volume_Å3_per_atom": 17.93, "density_g_per_cm3": 11.56, "formation_energy_eV_per_atom": -0.46, "band_gap_eV": 0.0, "magnetic_order": "none"}, "structure": {"cell": {"a": 6.595}, "sites": [["Ru", "8c", 0.25, 0.25, 0.25], ["Hf", "4a", 0, 0, 0], ["Sn", "4b", 0.5, 0.5, 0.5]], "relaxed_in": "vdW-DF2", "starting_structure": "a calculated one from the Materials Project", "before_relaxation": {"space_group": "Fm-3m", "cell": {"a": 6.402}, "sites": [["Ru", "8c", 0.25, 0.25, 0.25], ["Hf", "4a", 0, 0, 0], ["Sn", "4b", 0.5, 0.5, 0.5]]}}, "notes_on_the_results": {"notes": ["Relaxed Ru₂HfSn: space group Fm-3m, 4 atoms in the primitive cell, 17.93 Å³ per atom, 11.56 g/cm³", "Neighbours: Ru has 4 Hf at 2.86 Å, 4 Sn at 2.86 Å and 6 Ru at 3.30 Å. Hf has 8 Ru at 2.86 Å and 6 Sn at 3.30 Å. Sn has 8 Ru at 2.86 Å and 6 Hf at 3.30 Å.", "Formation energy: −0.460 eV per atom, from hcp Ru (space group P6_3/mmc), hcp Hf (space group P6_3/mmc) and grey Sn (space group Fd-3m).", "Magnetism: no moments. No lower state came from starting with parallel spins.", "Band gap (vdW-DF2): none, as the valence and conduction bands overlap, by at least 0.30 eV. The density of states at the Fermi level, averaged over about 0.1 eV, is 0.08 per eV per atom."]}, "run_times": {"this_calculation": ["The learned potential PET-MAD, first guess at the structure, which DFT may not use (4 atoms): 13 s on 4 vCPUs (AMD EPYC).", "VASP, vdW-DF2 single point, 3 runs (4 atoms, light settings): from 30 s (7×7×7 k-mesh) to 42 s (7×7×7 k-mesh, spin-polarised) on 16 vCPUs (AMD EPYC), summing to 1.7 min.", "The learned potential PET-OMat, finite-difference Hessian to precondition DFT's relaxation, 2 runs (4 atoms): 10 s each on 4 vCPUs (AMD EPYC).", "VASP, vdW-DF2 relaxation, 2 runs (4 atoms, 3 steps): 71 s (7×7×7 k-mesh) and 2.3 min (12×12×12 k-mesh) on 16 vCPUs.", "VASP, vdW-DF2 single point with band energies (4 atoms, 9×9×9 k-mesh, bands at 268 k-points): 77 s on 16 vCPUs (AMD EPYC).", "Together these used 1.8 vCPU-hours."]}}